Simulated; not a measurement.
{"formula": "Sr3NiZn3", "space_group": "C2/m", "property": "relaxed structure and formation energy", "method": {"name": "r²SCAN", "program": "dft", "known_error": "On alloys and other crystals with few anions or none in our tests, it missed measured formation enthalpies by 0.05 eV per atom and volumes by 1.5% on average. Its competing phases and elements may have used any of our builds. Put on one zero, their energies agreed within 0.13 meV per atom in nine of ten, but about one magnetic run in fifty ended in another state."}, "notes": ["A learned potential took the relaxation's first steps, and DFT finished it. No distortion of lower symmetry was looked for, except any that an order of spins or orbitals brings, so the crystal may be unstable against one.", "The hull is built from a list of measured and predicted phases of these elements, in the same method. Most of those were relaxed by a learned potential and then loosely by DFT, which in a few left the potential's cell as it was.", "In our tests the cohesive energies of 22 transition metals missed by 0.4 eV per atom on average, and a compound carries its elements' errors in proportion.", "The states at the Fermi level are averaged over about 0.1 eV.", "A label such as Sr1 counts that element's sites, in the structure's order.", "The formation energy is relative to fcc Sr (ferromagnetic in r²SCAN, unlike the real metal; the moments lower that metal by about 8 meV per Sr atom), ferromagnetic fcc Ni and hcp Zn.", "Our list of phases has no other structure of this formula, so none was compared."], "values": {"formation_energy_eV_per_atom": -0.166, "energy_above_hull_meV_per_atom": 35, "cohesive_energy_eV_per_atom": 2.23, "band_gap_eV": 0.0, "states_at_fermi_level_per_eV_per_atom": 0.68, "unenhanced_sommerfeld_coefficient_mJ_per_K2_per_mol_of_atoms": 1.61, "density_g_per_cm3": 4.59, "volume_Å3_per_atom": 26.76, "magnetic_order": "none", "dimensions_of_bonding": 3, "is_polar": false, "nearest_neighbours_Å": {"Ni–Zn": 2.46, "Zn–Zn": 2.7, "Sr–Zn": 3.13}, "neighbours": {"Sr1": "7 Zn (5 at 3.15 to 3.33 and 2 at 3.74 Å), 4 Ni (2 at 3.22, 1 at 3.45 and 1 at 3.73 Å) and 3 Sr (1 at 3.59 and 2 at 3.93 Å)", "Sr2": "7 Zn at 3.20 to 3.48 Å and 6 Sr at 4.06 to 4.12 Å", "Sr3": "6 Zn at 3.13 to 3.58 Å, 2 Ni at 3.24 Å and 6 Sr at 3.93 to 4.12 Å", "Ni": "4 Zn (1 at 2.46 and 3 at 2.49 Å) and 5 Sr (2 at 3.22, 2 at 3.24 and 1 at 3.45 Å)", "Zn1": "3 Ni (1 at 2.46 and 2 at 2.49 Å), 2 Zn at 3.00 Å and 6 Sr (4 at 3.15 to 3.33 and 2 at 3.74 Å)", "Zn2": "2 Zn at 2.70 and 2.76 Å (122° apart) and 7 Sr at 3.20 to 3.48 Å", "Zn3": "1 Ni at 2.49 Å, 1 Zn at 2.70 Å (Ni–Zn–Zn 123°) and 7 Sr at 3.13 to 3.58 Å"}, "shortest_distances_of_other_pairs_Å": {"Ni–Ni": 3.95}, "lowest_mixture_of_other_formulas": [{"formula": "SrZn", "space_group": "Pnma", "share_of_atoms": 0.429, "formation_energy_eV_per_atom": -0.201, "structure_is_from": "the Materials Project"}, {"formula": "SrNi2Zn3", "space_group": "Cmcm", "share_of_atoms": 0.429, "formation_energy_eV_per_atom": -0.267, "structure_is_from": "OQMD"}, {"formula": "Sr", "share_of_atoms": 0.143}], "energy_above_that_mixture_meV_per_atom": 35}, "structure": {"cell": {"a": 11.658, "b": 4.356, "c": 15.575, "beta": 108.66}, "sites": [["Sr", "4i", 0.0217, 0, 0.3909], ["Sr", "4i", 0.1071, 0, 0.9196], ["Sr", "4i", 0.2503, 0, 0.2426], ["Ni", "4i", 0.2748, 0, 0.6101], ["Zn", "4i", 0.3072, 0, 0.4613], ["Zn", "4i", 0.4058, 0, 0.9194], ["Zn", "4i", 0.4422, 0, 0.7569]], "relaxed_in": "r²SCAN", "before_relaxation": {"source": "a calculated one from the Alexandria database", "space_group": "C2/m", "cell": {"a": 11.75, "b": 4.353, "c": 15.774, "beta": 108.36}, "sites": [["Sr", "4i", 0.023, 0, 0.391], ["Sr", "4i", 0.1073, 0, 0.9193], ["Sr", "4i", 0.2508, 0, 0.2434], ["Ni", "4i", 0.2743, 0, 0.6118], ["Zn", "4i", 0.3115, 0, 0.4617], ["Zn", "4i", 0.4015, 0, 0.919], ["Zn", "4i", 0.4457, 0, 0.757]]}}, "notes_on_the_results": {"notes": ["The relaxed crystal is itself among the listed phases, one from Alexandria.", "No lower state came from starting with parallel spins."]}, "run_times": {"relaxation_and_ground_state": ["The learned potential PET-OMat, first guess at the structure, which DFT may not use (14 atoms): 9 s on 4 vCPUs (AMD EPYC).", "r²SCAN single point (14 atoms, 36 k-points, spin-polarised): 59 s on 4 vCPUs (AMD EPYC).", "r²SCAN single point, 4 runs (14 atoms): from 9 s (108 k-points, light settings) to 20 s (108 k-points, spin-polarised, light settings) on 16 vCPUs (AMD EPYC), summing to 67 s.", "r²SCAN relaxation (14 atoms, 120 k-points, 5 steps): 19 s on 16 vCPUs (AMD EPYC).", "r²SCAN single point with band energies (14 atoms, 120 k-points, bands at 215 k-points): 18 s on 16 vCPUs (AMD EPYC).", "Together these used 32 vCPU-minutes."]}}